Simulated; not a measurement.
{"formula": "Cu2SiSeS2", "space_group": "Imm2", "property": "point defect", "of": {"defect": "N on S's site"}, "method": {"name": "r²SCAN supercell at one k-point, searched from several starting structures in PBEsol, corrected for its size, and set against HSE06's band edges", "program": "VASP 6.6.1, with our DFT code for the band edges and the permittivity, and pydefect 0.10.1 for the correction", "known_error": "Twenty-four acceptors' levels were 0.26 eV from measured ones on average, and mostly too deep; formation energies were 0.5 eV off for Schottky and Frenkel pairs, nearly all in halides, and a like calculation of neutral oxygen vacancies was 0.8 eV off."}, "notes": ["Charges from +1 to −1 were calculated, in a supercell of 54 atoms whose images lie 11.1 Å apart. There, at one mean-value k-point, away from Γ, VASP relaxed six defect structures with PBEsol, and then, with r²SCAN, the best at each charge that the defect held. A relaxation stops, often at its first step in the second functional, once it is predicted to gain under 4 meV more in the first or 8 meV in the second, and that gain is counted. One that runs out of steps may have up to 50 meV left. The size correction (after Kumagai and Oba) uses a static permittivity of 9.8 to 12.5 by axis.", "N₂ is taken as no richer than at 1000 K and 1 bar, and all else is at 0 K.", "Only the nearest neighbours are listed, so longer bonds may be left out.", "The remaining notes are on the crystal's structure and ground state.", "r²SCAN puts Cu's and Ag's filled d levels too high, so such a compound's gap is typically 0.6 to 1.1 eV too narrow, and can close."], "caution": "Some of these results are doubtful; see the notes after them.", "values": {"host_band_gap_eV": 1.26, "stable_charges": [0, -1], "further_charges_may_be_stable": true, "transition_levels": [{"charges": "0/-1", "above_valence_band_eV": null, "below_conduction_band_eV": null}], "formation_energy_with_fermi_level_at_valence_band_top_eV": {"0": null, "-1": 3.11}, "formation_energy_with_fermi_level_in_mid_gap_eV": null, "growth_for_these_energies": {"favours_the_defect": "most", "chemical_potentials_from_elements_at_0_K_eV": {"N": -2.0, "S": -0.99}, "in_equilibrium_with": ["solid Cu₄Si from our own calculations", "solid Cu₅Si₂S₇ (structure by analogy)", "solid Cu₃SiSe₄ from OQMD", "solid Si₃N₄ from the Materials Project"]}, "unpaired_electrons": {"0": 1, "-1": 0}}, "structure": {"cell": {"a": 3.745, "b": 11.056, "c": 5.371}, "sites": [["Cu", "4d", 0, 0.3252, 0], ["Si", "2a", 0, 0, 0.0602], ["Se", "2b", 0, 0.5, 0.2856], ["S", "4d", 0, 0.1631, 0.2632]], "relaxed_in": "r²SCAN", "starting_structure": "a calculated one, made by putting other elements into a structure from the Materials Project or the Crystallography Open Database and relaxing it with the learned potential PET-OMat"}, "ground_state": {"method": "r²SCAN", "program": "our DFT code", "energy_above_hull_meV_per_atom": 5, "magnetic_order": "none"}, "notes_on_the_results": {"notes": ["Aligned by the mean electrostatic potential, HSE06's valence-band top lies 0.69 eV below r²SCAN's, and its conduction-band bottom 0.07 eV above r²SCAN's, whose gap is 0.50 eV with the supercell's settings. Unless it is said below, a deep level stays put while those edges move, so its depth changes by that edge's shift.", "It isn't clear whether one of its orbitals shifts with a band edge from r²SCAN to HSE06, which leaves its acceptor level (between 0.05 and 0.74 eV above the valence-band top) unsettled.", "At a charge of −1, it has 1 Si at 1.66 Å and 3 Cu at 1.94 to 1.99 Å, where S had 1 Si at 2.11 Å and 3 Cu at 2.27 Å. At a charge of 0, with one unpaired electron and 51% of the atoms' spin on three Cu and one N, it has 1 Si at 1.67 Å and 3 Cu at 1.93 to 1.97 Å, where S had 1 Si at 2.11 Å and 3 Cu at 2.27 Å, and lies 0.3 Å off the site.", "These energies put the crystal 5 meV per atom above its competing phases of other formulas, which is within the functional's error, so it is taken as level with them, which narrows the chemical potentials' range or fixes them.", "At a charge of −1 the defect can capture a hole from the valence-band top, which frees 0.74 eV. Its luminescence isn't settled, since its level (0/−1) turns on whether one of its orbitals moves with a band edge, which is in doubt, so these numbers are only for information. The atoms then move, by 1.6 amu^½ Å in mass-weighted distance, and give 0.08 eV to phonons, so the emission peaks at 0.66 eV. Of that relaxation, 0.03 eV is the correction for the cell's size, mostly for the ions' polarisation beyond it. The motion and its forces are only those within the cell. They relax too little within the cell for the phonons' energy to be told from noise, but by a classical estimate the band is 0.15 eV wide at half its height at 300 K. As it came, that energy is 39 meV, for a Huang–Rhys factor of 2.1, which is only for information. The two states' parabolas cross 1.4 eV up, which is the classical barrier to capture without light. Any error in HSE06's gap passes into these energies.", "These further numbers aren't settled. At a charge of 0 the search for a trapped hole found one that is bound by 0.36 eV, but only 25% of it lies on its leading atom. The distortion that traps the hole costs 0.10 eV, so that its light would peak at 0.81 eV.", "These numbers aren't settled, and are only for information. With the Fermi level at the valence-band top, the formation energy came out at 2.38 eV at a charge of 0. Counted from the valence-band top, the runs put the level (0/−1) at 0.74 eV. In mid-gap the formation energy came out at 2.38 eV.", "With the Fermi level at the valence-band top, the formation energy is 3.46 eV at a charge of +1. By these runs that charge is never stable, and in a larger cell the defect may not keep it.", "Another form of this crystal is 5 meV per atom lower, so this one may be unstable to a distortion that this supercell can't hold."]}, "run_times": {"this_property": ["Our DFT code, r²SCAN single point (6 atoms, 72 k-points): 6 s on 4 vCPUs (Intel Xeon 6975P-C).", "Our DFT code, HSE06 single point with band energies (6 atoms, 135 k-points, bands at 1 k-point): 36 s on 16 vCPUs (AMD EPYC).", "Our DFT code, r²SCAN single point with band energies (6 atoms, 243 k-points, bands at 4 k-points): 10 s on 4 vCPUs (AMD EPYC).", "Our DFT code, r²SCAN DFPT Γ-point phonons, permittivity and Born charges with their ground state (6 atoms, 320 k-points, further k-points of its own for the field's response): 2.4 min on 4 vCPUs (Intel Xeon 6975P-C).", "pydefect, finite-size charge corrections, 13 runs: 2 to 3 s each on 4 vCPUs, summing to 30 s.", "Its runs, timed or not, include those on the perfect crystal, and any on an element, but not those behind its hull of competing phases."]}}